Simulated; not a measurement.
{"formula": "Fe2Ti3Sb(PO4)6", "space_group": "P1", "property": "magnetic ground state among collinear orders", "method": {"name": "r²SCAN+U (U = 2.5 eV on Fe and 1.4 eV on Ti)", "program": "dft", "known_error": "On oxides and halides with a U in our tests, it told rightly whether a magnet has a net moment or is an antiferromagnet in 158 of 184, missed measured ordered moments by 0.3 μB on average, and gave an order to 10 of 11 that really have none. Its competing phases and elements may have used any of our builds. Put on one zero, their energies agreed within 0.13 meV per atom in nine of ten, but about one magnetic run in fifty ended in another state."}, "notes": ["The moments are spins alone, and a site's is that within a sphere whose radius is about 0.4 of its atom's shortest bond.", "A label such as Fe1 counts that element's sites, in the structure's order.", "The values with spin–orbit coupling rest on a further run, with no atom moved and the spins started along c. All the others leave it out.", "In our tests on oxides, the gap in r²SCAN with a U missed measured ones by 0.5 eV on average, and was about as often too wide as too narrow.", "With a U, an order of the d orbitals can distort a crystal far more than it really does."], "caution": "Some of these results are doubtful; see the notes after them.", "structure": {"cell": {"a": 8.404, "b": 8.476, "c": 8.479, "alpha": 61.98, "beta": 62.28, "gamma": 62.31}, "sites": [["Fe", "1a", 0, 0, 0], ["Fe", "1a", 0.497, 0.5015, 0.4952], ["Ti", "1a", 0.3453, 0.344, 0.3447], ["Ti", "1a", 0.6479, 0.6482, 0.6517], ["Ti", "1a", 0.855, 0.8592, 0.8555], ["Sb", "1a", 0.1482, 0.151, 0.1557], ["P", "1a", 0.0551, 0.7431, 0.4581], ["P", "1a", 0.2468, 0.5566, 0.9307], ["P", "1a", 0.4521, 0.053, 0.7459], ["P", "1a", 0.5566, 0.9298, 0.2494], ["P", "1a", 0.7439, 0.4536, 0.0544], ["P", "1a", 0.9262, 0.2514, 0.5541], ["O", "1a", 0.0304, 0.8044, 0.6116], ["O", "1a", 0.0542, 0.9038, 0.2666], ["O", "1a", 0.0924, 0.7459, 0.9411], ["O", "1a", 0.1008, 0.3199, 0.4685], ["O", "1a", 0.1817, 0.4228, 0.9234], ["O", "1a", 0.2451, 0.5808, 0.4288], ["O", "1a", 0.2592, 0.0551, 0.9058], ["O", "1a", 0.3138, 0.4742, 0.105], ["O", "1a", 0.4102, 0.5909, 0.7451], ["O", "1a", 0.4228, 0.2385, 0.5805], ["O", "1a", 0.4256, 0.9138, 0.1871], ["O", "1a", 0.4688, 0.1056, 0.3141], ["O", "1a", 0.5123, 0.885, 0.683], ["O", "1a", 0.5798, 0.4237, 0.2423], ["O", "1a", 0.5926, 0.747, 0.4142], ["O", "1a", 0.6076, 0.032, 0.8047], ["O", "1a", 0.6789, 0.5045, 0.8899], ["O", "1a", 0.7386, 0.4135, 0.5876], ["O", "1a", 0.7458, 0.9455, 0.0941], ["O", "1a", 0.8008, 0.6117, 0.0276], ["O", "1a", 0.8906, 0.6726, 0.518], ["O", "1a", 0.9047, 0.2612, 0.0612], ["O", "1a", 0.9152, 0.1882, 0.4213], ["O", "1a", 0.9416, 0.0962, 0.742]], "relaxed_in": "r²SCAN+U (U = 2.5 eV on Fe and 1.4 eV on Ti)", "starting_structure": "a calculated one from the Materials Project"}, "values": {"magnetic_order": "ferromagnetic", "kind_of_order_is_decided_in_this_method": false, "net_moment_μB_per_formula_unit": 9.0, "magnetisation_T": 0.23, "site_moments_μB": {"Fe1": 3.52, "Fe2": 3.55, "Ti3": 0.71}, "with_spin_orbit": {"sizes_of_spin_moments_μB": {"Fe": 3.53, "Ti": {"from": 0.0, "to": 0.71}}, "net_spin_moment_μB_per_formula_unit": 9.0}, "without_it_on_the_same_k_points": {"sizes_of_spin_moments_μB": {"Fe": 3.53, "Ti": {"from": 0.0, "to": 0.71}}, "net_spin_moment_μB_per_formula_unit": 9.0}, "list_of_orders": [{"order": "spins opposed in none of the Fe1–Ti3 pairs at 2.92 Å, all of the Fe2–Ti3 pairs at 5.05 Å, all at 5.08 Å and all of the Fe1–Fe2 pairs at 6.01 Å", "energy_meV_per_magnetic_atom": 0.0}, {"order": "parallel spins", "energy_meV_per_magnetic_atom": 0}, {"order": "spins opposed in none of the Fe1–Ti3 pairs at 2.92 Å, all of the Fe2–Ti3 pairs at 5.05 Å, half at 5.08 Å and all of the Fe1–Fe2 pairs at 6.01 Å", "energy_meV_per_magnetic_atom": 0.0}, {"order": "spins opposed in all of the Fe1–Ti3 pairs at 2.92 Å, none of the Fe2–Ti3 pairs at 5.05 Å, none at 5.08 Å and none of the Fe1–Fe2 pairs at 6.01 Å", "energy_meV_per_magnetic_atom": 1.2}]}, "ground_state": {"method": "r²SCAN+U", "program": "dft", "energy_above_hull_meV_per_atom": 53}, "notes_on_the_results": {"notes": ["By their coarse meshes of k-points, the list's energies can be several meV off.", "The crystal's relaxation began in space group R3 with 36 atoms in the primitive cell, and didn't keep that symmetry.", "The magnetic order is undecided, since the lowest states are too close to rank with confidence. One of them has a net moment of 1.0 μB per formula unit, and the values are for another.", "This is the lowest state found from 33 collinear starts. The list's distances and energies, per magnetic atom, are from rougher runs with fewer k-points, on the structure relaxed from parallel spins. With the full k-points, and relaxed only where that promised a gain, the best other state lies within 0.1 meV per magnetic atom of it. The list leaves out further states, from 0.0 up. The atoms that count as magnetic here are all of the Fe and 1/3 of the Ti.", "The electrons with a U may settle in several states, and this is the lowest that a search found in this cell. The orbitals with a U have less symmetry than the starting structure, and the atoms were free to follow."]}}